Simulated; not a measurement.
{"formula": "Pd2Se3", "space_group": "C2/m", "property": "band gap", "method": {"name": "HSE06, without phonons or spin–orbit coupling", "program": "dft", "known_error": "In our tests HSE06 closed several narrow gaps, of up to 0.3 eV, and an optical one of 0.75 eV. A zero can also be false where the real crystal has a lower symmetry."}, "notes": ["The calculation keeps the crystal's symmetry, so it could miss a gap that needs orbitals or charges to order, or atoms to pair."], "values": {"band_gap_eV": 0.0}, "structure": {"cell": {"a": 6.439, "b": 11.13, "c": 6.416, "beta": 109.9}, "sites": [["Pd", "2a", 0, 0, 0], ["Pd", "2d", 0, 0.5, 0.5], ["Pd", "4g", 0, 0.3352, 0], ["Se", "4i", 0.2722, 0, 0.7575], ["Se", "8j", 0.2468, 0.16, 0.2207]], "relaxed_in": "r²SCAN", "starting_structure": "a calculated one from the Open Quantum Materials Database"}, "ground_state": {"method": "r²SCAN", "program": "dft", "energy_above_hull_meV_per_atom": 74, "band_gap_eV": 0.0, "magnetic_order": "none"}, "notes_on_the_results": {"notes": ["The remaining notes are on the crystal's structure and ground state.", "Another structure of this formula, one from OQMD in space group Pmmn, lies 64 meV per atom below the crystal."]}, "run_times": {"this_property": ["HSE06 single point with band energies (10 atoms, 80 k-points, bands at 13 k-points): 1.7 min on 16 vCPUs (Intel Xeon).", "HSE06 single point (10 atoms, 80 k-points): 41 s on 16 vCPUs (Intel Xeon).", "Together these used 38 vCPU-minutes."]}}